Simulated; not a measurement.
{"formula": "Al4CO4", "space_group": "Cmc2_1", "property": "point defect", "of": {"defect": "Al vacancy", "site": ["Al", "8b", 0.2288, 0.3359, 0.7904]}, "method": {"name": "HSE06 supercell at one k-point, with the atoms held where r²SCAN left them after a search in PBEsol, and corrected for its size", "program": "VASP 6.6.1, with our DFT code for the band gap and the permittivities, our DFT code for the search for higher spins, and pydefect 0.10.1 for the correction", "known_error": "This sort of defect wasn't checked systematically, but donors' levels deeper than 0.1 eV were 0.3 eV from measured ones on average, and anion vacancies' 0.5 eV."}, "notes": ["The remaining notes are on the crystal's structure and ground state.", "The gap in r²SCAN is typically 20 to 30% too narrow, by our tests."], "caution": "Some of these results are doubtful; see the notes after them.", "structure": {"cell": {"a": 5.738, "b": 8.539, "c": 9.095}, "sites": [["Al", "4a", 0, 0.0619, 0], ["Al", "4a", 0, 0.3986, 0.0804], ["Al", "8b", 0.2288, 0.3359, 0.7904], ["C", "4a", 0, 0.1952, 0.1747], ["O", "4a", 0, 0.1952, 0.8448], ["O", "4a", 0, 0.4418, 0.7008], ["O", "8b", 0.2449, 0.0652, 0.4661]], "relaxed_in": "r²SCAN", "starting_structure": "a measured one from the Crystallography Open Database"}, "values": {"host_band_gap_eV": 5.18, "stable_charges": [3, 2, 1, -2, -3], "further_charges_may_be_stable": true, "transition_levels": [{"charges": "+3/+2", "above_valence_band_eV": 0.62, "below_conduction_band_eV": 4.56}, {"charges": "+2/+1", "above_valence_band_eV": 1.27, "below_conduction_band_eV": 3.92}, {"charges": "+1/-2", "above_valence_band_eV": 2.38, "below_conduction_band_eV": 2.8}, {"charges": "-2/-3", "above_valence_band_eV": 5.18, "below_conduction_band_eV": 0.0}]}, "ground_state": {"method": "r²SCAN", "program": "our DFT code", "energy_above_hull_meV_per_atom": 0, "magnetic_order": "none"}, "notes_on_the_results": {"notes": ["Charges from +3 to −3 were calculated, in a supercell of 72 atoms whose images lie 10.3 Å apart. There, at one mean-value k-point, away from Γ, VASP relaxed 65 defect structures with PBEsol, and then, with r²SCAN, the best at each charge that the defect held. A relaxation stops, often at its first step in the second functional, once it is predicted to gain under 4 meV more in the first or 8 meV in the second, and that gain is counted. One that runs out of steps may have up to 50 meV left. The size correction (after Kumagai and Oba) uses a static permittivity of 5.7 to 6.3 by axis. Of three sites it is on the one that is lowest at a charge of −3, by 0.78 and 0.92 eV in PBEsol. Its other charges were started only there, and on another site its levels may differ.", "VASP then ran HSE06 on seven of the defect's structures and on the perfect cell, with the atoms held. Those are the states that were stable in r²SCAN or might become so, and the hybrid hasn't tested any other charge. The valence-band top is the perfect cell's highest level, moved by r²SCAN's step from its k-point to the true top, and the gap of 5.2 eV is HSE06's by our DFT code.", "A hybrid can put a charge's structures and spins in another order than r²SCAN does, and tends to favour bonds between anions. So any other one that r²SCAN had relaxed was to be repeated too, if by r²SCAN's differences of energy it would come within 0.2 eV of being stable in HSE06, or within 0.8 eV where it has more such bonds than r²SCAN's choice. That added four runs, at a charge of +3, +2, +1 and −1, but none of them changes the stable states.", "As the Fermi level rises through the gap, the defect's charge goes from +3 to +2, then +1, then −2, then −3. (+3/+2) lies 0.62 eV above the valence-band top and 4.56 eV below the conduction-band bottom. (+2/+1) lies 1.27 eV above the valence-band top and 3.92 eV below the conduction-band bottom. (+1/−2) lies 2.38 eV above the valence-band top and 2.80 eV below the conduction-band bottom. It takes more than one electron at once (negative U), and there the charge 0 lies 0.35 eV higher and −1 lies 0.07 eV higher. (−2/−3) lies 5.18 eV above the valence-band top and 0.00 eV below the conduction-band bottom.", "Counting from the valence-band top, the study from r²SCAN's energies, in the same gap, has (+3/+2) at 0.72 eV; (+2/+1) at 1.17 eV; (+1/−1) at 2.23 eV; (−1/−2) at 2.35 eV.", "At a charge of −3, its 3 nearest O (at first 1.79 to 1.85 Å away) move by 0.1 to 0.6 Å outwards, and its nearest C (at first 1.90 Å away) moves about 0.2 Å outwards. At a charge of −2, with one unpaired electron and 85% of the atoms' spin on one C, its 3 nearest O (at first 1.79 to 1.85 Å away) move by up to 0.5 Å outwards, and its nearest C (at first 1.90 Å away) moves about 0.25 Å outwards. At a charge of +1, one O atom nearby moves 2.5 Å, into the empty site, and then has 1 C at 1.29 Å. At a charge of +2, with one unpaired electron and 64% of the atoms' spin on one C, one C atom nearby moves 2.4 Å, into the empty site, and then has 3 O at 1.40 Å. At a charge of +3, one O atom nearby moves 3.0 Å, into the empty site, and then has 1 C at 1.36 Å, and 3 atoms have between them formed 2 C–O bonds of 1.29 to 1.36 Å.", "Where a closed shell's last filled and first empty orbitals lay close in energy and were at least partly localised, our DFT code relaxed it in r²SCAN both without spin and as a triplet. For the charge of −1, where they lay 0.60 eV apart, the triplet was then relaxed in VASP too, and there it lies 0.03 eV higher than the closed shell. So the spin at −1 is unsure in r²SCAN. Our DFT code then ran HSE06 on both spins, each held at its own structure in r²SCAN. In HSE06 the triplet at −1 is 0.14 eV higher than the closed shell. That is too near for HSE06 to settle the spin. No state with opposed spins and no net moment was sought.", "At a charge of +1, HSE06 leaves a force of 0.8 eV/Å, net of any in the perfect cell, on an atom, so that state might gain up to some tenths of an eV by relaxing.", "At a charge of −1 or above, the vacancy's holes can bond the anions around it in many ways. So further starting structures brought those anions together, or moved one towards the empty site. The most promising new structures, if any, were also relaxed in r²SCAN, and count where it finds them clearly lower. A still lower one isn't ruled out. That near the conduction-band bottom, and at so high a charge, (−2/−3) may not lie in the gap at all, given the error of the correction for the cell's size.", "At a charge of +2 it has in effect become C on Al's site beside a vacancy of C. No barrier to that change was calculated, so a plain vacancy may persist, with other levels. Only the nearest neighbours are listed, so longer bonds may be left out.", "The study in r²SCAN has these doubts, which the hybrid hasn't tested. With the Fermi level at the valence-band top, C on Al's site and a distant vacancy of C together cost 1.0 eV less, so there this vacancy may turn into such a pair.", "In the study in r²SCAN, the last hole at a charge of +3 is bound hardly more deeply, if at all, than one that traps itself in the perfect crystal, which gains 0.84 eV with its self-interaction avoided. So it may belong or pass to the host, and that charge may not be stable. HSE06 often makes so wide a gap too narrow, by a few tenths of an eV or, in the widest, by over 2 eV, so levels may lie further from one edge or both than is given, and one just inside the true gap may be missed."]}, "run_times": {"this_property": ["Our DFT code, r²SCAN single point (18 atoms, 48 k-points): 21 s on 4 vCPUs (Intel Xeon).", "Our DFT code, HSE06 single point with band energies (18 atoms, 32 k-points, bands at 2 k-points): 55 s on 16 vCPUs (Intel Xeon).", "Our DFT code, r²SCAN single point with band energies (18 atoms, 108 k-points, bands at 4 k-points): 9 s on 4 vCPUs (AMD EPYC).", "Our DFT code, r²SCAN DFPT Γ-point phonons, permittivity and Born charges with their ground state (18 atoms, 48 k-points, further k-points of its own for the field's response): 18 s on 16 vCPUs (AMD EPYC).", "pydefect, finite-size charge corrections, 83 runs: 2 to 3 s each on 4 vCPUs, summing to 3.1 min.", "Our DFT code, r²SCAN relaxation of a supercell's atoms, to compare its spins, 2 runs (71 atoms, 1 k-point): 58 s (3 steps) and 5.4 min (spin-polarised, 7 steps) on 4 vCPUs (Intel Xeon).", "Our DFT code, HSE06 single point of a supercell, to compare its spins, 2 runs (71 atoms, 1 k-point): 3.1 min and 5.5 min (spin-polarised) on 4 vCPUs (Intel Xeon).", "Its runs, timed or not, include those on the perfect crystal, and the semilocal search for the defect's structures."]}}